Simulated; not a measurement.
{"formula": "Y2Fe14B", "space_group": "P4_2/mnm", "property": "a calculation that gave no result", "of": "the elastic constants, and the bulk, shear and Young's moduli, in a hybrid", "method": {"name": "small strains in a hybrid, starting from the crystal as relaxed in B3LYP", "program": "dft", "in_general": "The crystal is strained slightly along each independent direction, in the hybrid that relaxed it and its own magnetic order. Each cell's atoms are relaxed on a coarse k-mesh, and r²SCAN's change of stress on a fine one corrects for that, except in a magnetic or correlated insulator, or where a strain nearly closes r²SCAN's gap. The moduli are Hill's means at 0 K. The DFT code relaxes the crystal and each strained cell's atoms, and gives the stresses. Our own scripts combine them and fit the constants."}, "notes": ["Its times may leave out other runs that it had begun."], "structure": {"cell": {"a": 8.903, "c": 12.273}, "sites": [["Y", "4f", 0.1466, 0.1466, 0], ["Y", "4g", 0.2641, 0.7359, 0], ["Fe", "4c", 0, 0.5, 0], ["Fe", "4e", 0, 0, 0.3855], ["Fe", "8j", 0.1831, 0.1831, 0.255], ["Fe", "8j", 0.4016, 0.4016, 0.2996], ["Fe", "16k", 0.0351, 0.6398, 0.1764], ["Fe", "16k", 0.0648, 0.7269, 0.3718], ["B", "4f", 0.3739, 0.3739, 0]], "relaxed_in": "B3LYP", "starting_structure": "a measured one from the Crystallography Open Database"}, "notes_on_the_results": {"notes": ["The electrons did not reach self-consistency."]}, "run_times": {"this_calculation": ["r²SCAN relaxation in a fixed cell for the elastic constants, 3 runs (68 atoms, 100 k-points, spin-polarised, 6 steps): 45 min to 3.3 h each on 16 vCPUs (Intel Xeon), summing to 5.1 h.", "r²SCAN relaxation in a fixed cell for the elastic constants, 2 runs (68 atoms, 100 k-points, spin-polarised, 6 steps): 39 min to 2.3 h each on 32 vCPUs.", "B3LYP relaxation in a fixed cell for the elastic constants, with its SCF unconverged, 4 runs (68 atoms, 4 k-points, spin-polarised): 15 to 32 min each on 32 vCPUs, summing to 97 min.", "Together these used 227 vCPU-hours."]}}